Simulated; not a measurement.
{"formula": "CsTlPuTe3", "space_group": "P2_1/m", "property": "orbital make-up of the electronic states", "method": {"name": "r²SCAN+rVV10, with Löwdin's projections of the states", "program": "our DFT code", "known_error": "In our tests on 61 crystals, our DFT code and VASP agreed within 0.05 eV on a centre and 1 point on a share nine times in ten, but another choice of orbitals often changes a share by 10 to 60% of itself, and typically moves a centre by 0.1 eV, or by 0.3 for an early metal's d and 0.7 for a metal's p."}, "notes": ["Our DFT code projects the states on free atoms' orbitals, made orthogonal by Löwdin's method, and our own script averages over energy, so counts and shares are approximate.", "A shell's centre is the mean energy of the middle 80% of its filled states, over all its element's atoms, and its marks are the means around their 10% and 90% points. Its count includes its share of the bonds, so a formally empty shell has one too.", "In reality the 5f states of Pu are much changed by spin–orbit coupling and by correlation, which are left out, so their figures are only a rough guide.", "Densities of states are of both spins, and are converged to about 5%, except beside narrow peaks and in dips. Those at the Fermi level are averaged over about 0.1 eV, so beside a steep edge they take in its tail.", "The empty d shell of Cs isn't projected on, though those of Ca, Sr and Ba are. So the other atoms' figures take in part of that weight, and can read up to about a fifth higher than they would beside one of those three.", "The rest of the states lies in shells that aren't named, such as most elements' outer s, or in no orbital, as between the atoms. Most metals' empty p shells aren't projected on, so their neighbours' counts and shares take in part of that weight.", "The d shell of Pu is wide enough to take in part of the neighbours' states, so its weight in the filled states and at the Fermi level can be too high.", "These states are calculated without spin–orbit coupling, which would split Cs 5p, Te 5p and Tl 6p.", "The remaining notes are on the crystal's structure and ground state.", "A partly filled 5f shell has several states in r²SCAN, and a calculation can end in one that is up to 0.1 eV per atom above the lowest, with another gap and another ranking of the magnetic orders. In our tests, r²SCAN's volumes for metals with moments on plutonium ran from 6% too small to 10% too large.", "The ground state's moments on plutonium are the spins alone, without the orbital moments that spin–orbit coupling brings. The real moments on plutonium, and their order, may be quite different, and in many such metals they vanish.", "DFT can miss strong correlation in the 5f bands of plutonium, so the real states at the Fermi level may be quite different.", "r²SCAN+rVV10 can give a metal moments that are too large, or that the real one lacks, and can choose the wrong order."], "caution": "The crystal's structure or ground state is in some doubt; see the notes after the results.", "structure": {"cell": {"a": 10.357, "b": 4.454, "c": 10.697, "beta": 105.66}, "sites": [["Cs", "2e", 0.1818, 0.25, 0.2239], ["Tl", "2e", 0.1174, 0.25, 0.5526], ["Pu", "2e", 0.6478, 0.25, 0.1568], ["Te", "2e", 0.1418, 0.25, 0.8422], ["Te", "2e", 0.561, 0.25, 0.8567], ["Te", "2e", 0.6785, 0.25, 0.4501]], "relaxed_in": "r²SCAN+rVV10", "starting_structure": "a calculated one from the Alexandria database"}, "values": {"filled_shells": {"Cs 5p": {"electrons_per_atom": 6.0, "centre_eV": -8.82, "lower_mark_eV": -9.1, "upper_mark_eV": -8.7}, "Tl 6s": {"electrons_per_atom": 1.6, "centre_eV": -5.36, "lower_mark_eV": -8.1, "upper_mark_eV": -1.0}, "Tl 6p": {"electrons_per_atom": 1.5, "centre_eV": null, "lower_mark_eV": null, "upper_mark_eV": -0.8}, "Pu 6d": {"electrons_per_atom": 2.3, "centre_eV": null, "lower_mark_eV": null, "upper_mark_eV": -1.2}, "Pu 5f": {"electrons_per_atom": 5.3, "centre_eV": -1.24, "lower_mark_eV": -2.0, "upper_mark_eV": -0.3}, "Te 5s": {"electrons_per_atom": 1.7, "centre_eV": -10.41, "lower_mark_eV": -11.3, "upper_mark_eV": -8.4}, "Te 5p": {"electrons_per_atom": 4.4, "centre_eV": -1.84, "lower_mark_eV": -3.3, "upper_mark_eV": -0.7}}, "states_at_the_fermi_level_per_eV_per_atom": 0.37, "mean_states_per_eV_per_atom_in_ranges_from_the_fermi_level": {"−1.5 to 0 eV": 0.99, "−0.3 to 0 eV": 0.38, "0 to 0.3 eV": 0.6, "0 to 1.5 eV": 0.33}, "shares_at_the_fermi_level_percent": {"Pu 5f": 65, "Te 5p": 22, "Tl 6s": 5, "Pu 6d": 4, "Tl 6p": 2, "the rest": 1}, "states_at_the_fermi_level_per_eV_per_atom_of_its_element": {"Tl 6s": 0.12, "Tl 6p": 0.052, "Pu 6d": 0.078, "Pu 5f": 1.45, "Te 5s": 0.002, "Te 5p": 0.17}}, "ground_state": {"method": "r²SCAN+rVV10", "program": "our DFT code", "energy_above_hull_meV_per_atom": 66, "magnetic_order": "ferromagnetic", "kind_of_order_is_decided_in_this_method": false}, "notes_on_the_results": {"notes": ["Part of Tl 6p lies far down, among the s bands, which pull its lower mark down to −10.4 eV, and can pull its centre too, which comes out at −3.39 eV, so neither is given as a value.", "Part of Pu 6d lies far down, among the s bands, which pull its lower mark down to −10.5 eV, and can pull its centre too, which comes out at −3.51 eV, so neither is given as a value.", "Energies are from the Fermi level, and states are counted down to −12 eV, or −17 for Cs 5p, Tl 6s, Tl 6p, Pu 6d, Te 5s and Te 5p. A shell may have gaps between its marks, so its centre is a mean and needn't be a level. Weight in a distant band can pull a mark far out, and the centre too.", "Within 1.5 eV of the Fermi level the density of states, per eV and atom and averaged over about 0.1 eV, is highest (1.74) at the lower end of that range. Unaveraged, it is under 0.002, as in a gap or a very light band, from about +1.17 to +1.47 eV.", "The remaining notes are on the crystal's structure and ground state.", "The magnetic order is undecided, since an order that lay near or below parallel spins in rougher runs has no final run on this structure.", "A distortion to a lower symmetry strains the crystal by up to 0.5% and shifts atoms by up to 0.02 Å, which is averaged out in the structure that is given."]}, "run_times": {"this_property": ["Our DFT code, r²SCAN+rVV10 single point with density of states (24 atoms, 4×4×4 k-mesh, 392-point k-mesh for the density of states, spin-polarised): 34 min on 16 vCPUs (Intel Xeon)."]}}